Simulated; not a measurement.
{"material": "amorphous Mo₅₂Ta₃₆B₁₂", "family": "amorphous metals", "design": {"base": "Mo", "second": "Ta", "second_percent": 36, "third": "B", "third_percent": 12, "fourth": null, "fourth_percent": 0}, "nominal_atomic_percent": {"B": 12.0, "Mo": 52.0, "Ta": 36.0}, "method": "One cell of this glass, which learned potentials quenched from the melt and DFT then relaxed. One cell's values scatter about the glass's. So fast a quench leaves more disorder than a real glass has, and the composition may really crystallise or unmix. VASP then calculated the cells in r²SCAN at one k-point, without spin. A cell counts as relaxed if no force is over 0.15 eV/Å. For the moduli, our DFT code relaxed the atoms of this cell further, to a tolerance of 0.01 eV/Å, in r²SCAN at one k-point, at VASP's volume and with spin treated as in VASP. No atom moved by more than 0.01 Å. Our DFT code then relaxed the atoms again under each of six strains, at ±1%. A cell gives no moduli if an atom then moves by over 0.15 Å. One k-point is coarse for a metal, so a finer mesh could move the moduli either way. The moduli are Voigt's averages, an upper bound. Neighbours are counted within the mean of their solid-angle shells (but within 0.4 Å of the sum of their covalent radii for a pair of B or P with B, Si, P or Ge), and their means are over the atoms. The mean bond length averages each kind of bond's median. The formation energy is from the elements' crystals and molecules, whose runs had their own cutoff and k-meshes, with no correction.", "check_against_measurements": {"summary": "Against measurements on amorphous metals, this method's mean error, and its root-mean-square error in a change, were: density 3% high and 9% (31 cases); Young's modulus 9% low and 17% (58 cases, and 2 with no value). Over amorphous materials of all sorts, they were 1% high and 2% for 50 bond lengths, and 1% high and 13% for 53 coordination numbers. No formation energy or thermal conductivity was compared. Magnetisations were compared almost only for alloys rich in Fe, Co and Ni. The spins start parallel, so a dilute alloy can keep a moment here and really be no ferromagnet, as Co₄₅Y₅₅ did, with 0.12 T. Moduli for which DFT relaxed the atoms under strain, as here, weren't compared with measurements. In those that were, a learned potential proposed how the atoms shift, which relaxes them less fully, and so gives stiffer values. So this record's method is probably further below measured moduli, on average, than that comparison shows.", "properties": {"density": {"bar": "missed, with an error in a change of 9%, against a bar of 5.5% and 80% for predicting no change", "least_change_taken_as_resolved": "10%"}, "Young's modulus": {"bar": "unchecked", "least_change_taken_as_resolved": "22%"}}}, "atoms_in_the_cell": {"B": 12, "Mo": 52, "Ta": 36}, "density_g_per_cm3": 12.224, "youngs_modulus_gpa": 159.192, "mean_coordination": 12.52, "mean_bond_length_angstrom": 2.857, "formation_energy_ev_per_atom": 0.095, "bulk_modulus_gpa": 219.587, "shear_modulus_gpa": 57.713, "failures": [], "structure_from_the_learned_potential": {"cubic_cell_side_angstrom": 11.661, "positions_angstrom": {"B": [[11.466, 1.613, 7.007], [0.455, 11.632, 6.457], [0.274, 7.656, 11.448], [6.679, 11.377, 0.029], [8.173, 3.506, 7.211], [9.008, 5.968, 11.346], [5.038, 7.232, 3.055], [9.607, 7.989, 7.169], [0.713, 5.01, 8.517], [8.25, 7.222, 4.352], [10.678, 5.235, 5.823], [10.114, 3.319, 10.303]], "Mo": [[11.367, 8.554, 9.336], [6.778, 8.533, 7.697], [1.914, 1.164, 10.96], [5.651, 10.817, 2.212], [6.95, 9.436, 10.037], [10.183, 4.373, 8.008], [1.684, 8.208, 5.163], [0.466, 0.349, 1.95], [9.732, 8.169, 11.523], [0.476, 3.397, 0.324], [4.08, 3.804, 7.43], [2.421, 10.668, 5.932], [5.515, 3.872, 10.341], [8.924, 11.169, 10.671], [8.546, 9.267, 5.595], [4.165, 8.314, 6.548], [10.544, 7.551, 4.997], [2.225, 2.002, 2.184], [9.886, 0.155, 6.163], [1.901, 5.813, 0.206], [8.058, 3.379, 3.43], [6.636, 5.542, 3.609], [4.895, 1.233, 0.978], [11.528, 6.682, 7.326], [2.767, 10.602, 1.342], [6.439, 1.303, 3.542], [4.189, 1.518, 9.438], [1.643, 6.779, 9.587], [2.418, 8.593, 11.313], [7.698, 1.454, 5.824], [0.163, 2.652, 9.145], [9.277, 1.71, 8.425], [11.317, 9.468, 6.68], [0.467, 8.696, 2.022], [2.716, 7.326, 2.343], [6.816, 8.621, 3.276], [10.032, 10.696, 1.575], [11.508, 3.44, 3.132], [9.31, 9.884, 8.47], [7.947, 0.932, 1.327], [4.059, 5.88, 10.149], [6.731, 6.728, 10.892], [8.244, 10.908, 3.604], [2.136, 1.422, 7.652], [10.975, 5.525, 10.323], [0.815, 3.797, 6.612], [9.498, 8.391, 2.809], [6.178, 7.394, 5.397], [10.513, 1.328, 11.402], [2.296, 10.756, 9.683], [2.744, 3.434, 4.965], [7.963, 6.369, 1.565]], "Ta": [[6.678, 3.638, 1.112], [4.464, 10.789, 7.974], [5.782, 5.904, 7.921], [9.91, 3.03, 5.664], [0.172, 10.281, 11.371], [2.674, 6.047, 7.192], [6.349, 2.493, 8.082], [7.157, 1.679, 10.565], [2.027, 8.847, 7.913], [0.827, 1.447, 4.786], [0.922, 5.797, 4.55], [2.398, 3.865, 9.48], [4.675, 3.209, 3.149], [9.606, 5.412, 3.706], [8.499, 5.947, 6.419], [6.193, 3.928, 5.644], [7.647, 9.487, 0.956], [4.64, 1.356, 6.071], [11.552, 11.556, 8.731], [4.627, 10.812, 10.955], [4.985, 8.366, 0.908], [3.525, 0.318, 3.688], [3.935, 9.089, 3.787], [7.21, 11.412, 7.919], [5.804, 10.513, 5.345], [11.157, 6.112, 1.509], [9.46, 3.741, 0.849], [4.463, 8.297, 9.356], [8.065, 4.366, 9.665], [3.915, 5.901, 4.619], [2.236, 4.633, 2.458], [4.776, 5.648, 1.393], [11.32, 10.418, 4.213], [3.536, 3.358, 0.296], [8.821, 7.016, 9.118], [9.85, 1.363, 3.31]]}}, "structure_relaxed_by_dft": {"cubic_cell_side_angstrom": 11.648, "positions_angstrom": {"B": [[11.462, 1.655, 7.029], [0.479, 11.616, 6.45], [0.254, 7.629, 11.398], [6.676, 11.354, 0.064], [8.134, 3.568, 7.207], [9.03, 5.959, 11.322], [4.978, 7.217, 3.065], [9.567, 7.983, 7.171], [0.688, 5.0, 8.521], [8.24, 7.162, 4.316], [10.663, 5.229, 5.85], [10.032, 3.255, 10.263]], "Mo": [[11.346, 8.495, 9.252], [6.831, 8.525, 7.657], [1.93, 1.148, 10.958], [5.627, 10.763, 2.204], [6.89, 9.657, 9.973], [10.168, 4.348, 8.018], [1.76, 8.124, 5.272], [0.485, 0.307, 1.939], [9.701, 8.16, 11.513], [0.452, 3.406, 0.276], [4.089, 3.82, 7.455], [2.475, 10.707, 5.957], [5.483, 3.954, 10.332], [8.914, 11.182, 10.604], [8.531, 9.212, 5.564], [4.206, 8.339, 6.564], [10.54, 7.525, 4.956], [2.23, 1.986, 2.221], [9.913, 0.196, 6.115], [1.89, 5.832, 0.22], [8.034, 3.324, 3.415], [6.624, 5.501, 3.575], [4.85, 1.203, 1.054], [11.502, 6.671, 7.311], [2.683, 10.543, 1.381], [6.402, 1.261, 3.54], [4.119, 1.562, 9.514], [1.639, 6.796, 9.551], [2.38, 8.647, 11.336], [7.705, 1.567, 5.777], [0.182, 2.653, 9.174], [9.208, 1.754, 8.402], [11.33, 9.44, 6.597], [0.421, 8.612, 1.911], [2.612, 7.297, 2.44], [6.77, 8.565, 3.222], [9.973, 10.662, 1.593], [11.505, 3.392, 2.96], [9.352, 9.909, 8.433], [7.933, 0.936, 1.327], [4.072, 5.955, 10.191], [6.786, 6.69, 10.951], [8.243, 10.886, 3.631], [2.144, 1.408, 7.669], [10.97, 5.478, 10.303], [0.845, 3.799, 6.648], [9.47, 8.359, 2.768], [6.173, 7.394, 5.379], [10.501, 1.301, 11.417], [2.312, 10.779, 9.67], [2.72, 3.443, 4.962], [7.997, 6.341, 1.59]], "Ta": [[6.665, 3.602, 1.131], [4.546, 10.867, 8.046], [5.883, 5.88, 7.94], [9.95, 3.047, 5.648], [0.087, 10.25, 11.256], [2.706, 6.032, 7.203], [6.299, 2.487, 8.091], [7.111, 1.645, 10.549], [2.024, 8.926, 7.917], [0.84, 1.462, 4.795], [0.915, 5.739, 4.565], [2.386, 3.92, 9.504], [4.649, 3.204, 3.16], [9.612, 5.327, 3.711], [8.496, 5.945, 6.424], [6.111, 3.967, 5.622], [7.58, 9.392, 0.908], [4.706, 1.362, 6.072], [11.564, 11.537, 8.684], [4.622, 10.762, 11.007], [4.87, 8.314, 0.864], [3.527, 0.285, 3.719], [3.888, 9.084, 3.813], [7.325, 11.41, 7.717], [5.783, 10.496, 5.331], [11.113, 6.104, 1.489], [9.427, 3.747, 0.826], [4.492, 8.311, 9.347], [8.023, 4.337, 9.648], [3.899, 5.885, 4.656], [2.219, 4.63, 2.456], [4.771, 5.628, 1.433], [11.49, 10.444, 4.195], [3.525, 3.335, 0.315], [8.796, 7.023, 9.118], [9.898, 1.348, 3.274]]}}, "run_times": ["tight r²SCAN relaxation in our DFT code, 6 runs (100 atoms): 38 to 122 s each on 16 vCPUs (AMD EPYC, Intel Xeon).", "r²SCAN relaxations in our DFT code at a strain of each sign, 28 runs (100 atoms): 78 to 357 s each on 16 vCPUs (AMD EPYC, Intel Xeon)."]}